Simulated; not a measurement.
{"property": "migration barrier of a dopant or an impurity", "host": "LiTaO3", "host_structure": "rhombohedral", "guest": "La", "defect": "interstitial La", "charge": 3, "unpaired_electrons": 0, "choice_of_charge": "Only this charge was tried. It needn't be the stable one at a given Fermi level.", "definition": "The highest point of the lowest path that was found on which the guest can travel without end in at least one direction, counted from the defect's lowest form (a form is a relaxed local minimum), at a fixed charge and spin. As for diffusion in equilibrium, the path needn't pass through that form, though a guest that starts there has to get out of it first. The guest may take a host atom's site while that atom stays beside it (within 3.3 Å for the lowest form, unless the path has a lower one, and about 4.7 Å on the way, or 0.3 Å more in the larger cell). It leaves out the energy to form the defect, and any trapping at others.", "method": "Plane-wave PAW DFT in our DFT code, on the host's r²SCAN lattice, with the supercell fixed and all atoms free. Forms were relaxed from many starts and joined by climbing-image elastic bands, in r²SCAN at 420 eV, in 80 sites with one mean-value k-point. The search then went on from its low forms and hops in 250 sites with the Γ point. In all it took 268 relaxations and 220 bands in r²SCAN. r²SCAN's barrier is from single points on the deciding structures, at 520 eV with one mean-value k-point. HSE06's adds to each of those the change from r²SCAN to HSE06 in the 80-site cell, where both relaxed the forms and the bands. HSE06 had no search of its own. The barrier has no spin polarisation. Single points at 420 eV, with the searches' k-points, then tested the lowest form and the highest saddle against r²SCAN's triplet and, if that lay under 2.5 eV above, against a start with opposite spins. Warnings about magnetism can come from those. A charged cell has a uniform background, and no correction, which would nearly cancel in a barrier. There is no zero-point, thermal, spin–orbit or added dispersion term.", "known_errors": "Against measured barriers of interstitials, r²SCAN missed 13 in covalent semiconductors, mostly silicon, by 0.11 eV on average (at worst 0.75 too low); 5 of H, Li and He in TiO₂, SnO₂ and In₂O₃ by 0.42 eV on average (at worst 1.15 too low); and 10 loosely measured ones, most in nitrides, by 0.43 eV on average (at worst 1.15 too low). HSE06 did about as well. None was of a halogen or in HfO₂, ZrO₂ or Al₂O₃, and a measured barrier can include trapping or be along a harder direction. The search can miss a lower form or path. A second one, with other random starts and twice the effort, moved 3 of 97 barriers by over 0.1 eV. VASP, on the same structures, came within 0.02 eV of 18 r²SCAN barriers of closed-shell defects in hosts with a gap, on average, and 0.11 at worst.", "migration_barrier_eV": {"r2SCAN": 4.92, "HSE06": 4.97}, "r2SCAN_barrier_is_for_travel": "within the (0 0 1) plane", "directions": {"about": "These are r²SCAN's as relaxed, and those by extent count from form A. Directions and planes are in the conventional cell, and stand for their equivalents, which together may span more dimensions than one path does. All but the lowest had a lighter search, and so are upper bounds.", "r2SCAN_barriers_by_extent_of_travel_eV": {"within the (0 0 1) plane": 4.92, "in all three dimensions": 4.97}, "if_it_never_rests_on_a_host_site": {"r2SCAN_barrier_eV": 2.61, "from_a_form_whose_r2SCAN_energy_is_eV": 3.07, "which_is": "La between the sites, with a displaced Ta atom 3.2 Å from it. Nearest to the guest are 3 O at 2.18 Å."}}, "path": {"about": "Structures and energies here are r²SCAN's as relaxed, before the final single points, and energies count from form A. A letter stands for all of a form's copies by symmetry, and a hop may be taken either way. Up to five of the lowest forms are listed, with those on the path. Other atoms than those named may lie well off their sites.", "forms": {"A": {"r2SCAN_energy_eV": 0.0, "is": "La 0.6 Å from a site of Li, with a displaced Li atom 3.3 Å from it. Nearest to the guest are 3 O at 2.26 Å and 6 O at 2.61 to 2.80 Å."}, "B": {"r2SCAN_energy_eV": 0.1, "is": "La 0.5 Å from a site of Li, with a displaced Li atom 4.6 Å from it. Nearest to the guest are 3 O at 2.26 to 2.27 Å and 6 O at 2.59 to 2.81 Å."}, "C": {"r2SCAN_energy_eV": 1.32, "is": "La 0.6 Å from a site of Li, with a displaced Li atom 3.2 Å from it. Nearest to the guest are 3 O at 2.24 to 2.27 Å and 6 O at 2.62 to 2.77 Å."}, "D": {"r2SCAN_energy_eV": 1.47, "is": "La 0.6 Å from a site of Li, with a displaced Li atom 3.3 Å from it. Nearest to the guest are 3 O at 2.26 Å and 6 O at 2.62 to 2.78 Å."}, "E": {"r2SCAN_energy_eV": 1.5, "is": "La 0.5 Å from a site of Li, with a displaced Li atom 3.3 Å from it. Nearest to the guest are 3 O at 2.26 to 2.27 Å and 5 O at 2.54 to 2.78 Å."}, "F": {"r2SCAN_energy_eV": 2.06, "is": "La 0.3 Å from a site of Li, with a displaced Li atom 3.1 Å from it. Nearest to the guest are 6 O at 2.29 to 2.48 Å."}, "G": {"r2SCAN_energy_eV": 2.3, "is": "La 0.5 Å from a site of Li, with a displaced Li atom 3.1 Å from it. Nearest to the guest are 3 O at 2.20 to 2.36 Å and 3 O at 2.57 to 2.73 Å."}, "H": {"r2SCAN_energy_eV": 3.07, "is": "La between the sites, with a displaced Ta atom 3.2 Å from it. Nearest to the guest are 3 O at 2.18 Å."}, "I": {"r2SCAN_energy_eV": 4.45, "is": "La between the sites, with a displaced Ta atom 3.3 Å from it. Nearest to the guest are 3 O at 2.16 to 2.20 Å."}}, "hops": [{"hop": 1, "between": ["G", "A"], "largest_moves": "Ta by 1.8 Å and Li by 1.1 Å", "r2SCAN_energies_along_it_eV": [2.3, 2.39, 2.63, 3.31, 2.58, 1.61, 0.52, 0.0]}, {"hop": 2, "between": ["I", "G"], "largest_moves": "La by 2.6 Å, Li by 1.6 Å, Li by 1.2 Å and Li by 1.1 Å", "r2SCAN_energies_along_it_eV": [4.45, 4.54, 4.81, 4.92, 4.76, 4.24, 3.47, 3.07, 2.64, 2.45, 2.3], "is_the_highest": true}, {"hop": 3, "between": ["H", "I"], "largest_moves": "Li by 3.1 Å", "r2SCAN_energies_along_it_eV": [3.07, 3.28, 3.83, 4.57, 4.8, 4.69, 4.53, 4.47, 4.49, 4.45]}, {"hop": 4, "between": ["A", "B"], "largest_moves": "Li by 3.0 Å and Li by 1.6 Å", "r2SCAN_energies_along_it_eV": [0.0, 0.22, 0.61, 0.79, 0.65, 0.36, 0.18, 0.1]}, {"hop": 5, "between": ["B", "A"], "largest_moves": "Li by 3.0 Å and Li by 1.6 Å", "r2SCAN_energies_along_it_eV": [0.1, 0.18, 0.35, 0.61, 0.78, 0.56, 0.17, 0.0]}], "a_sequence_of_hops_that_repeats": [1, 2, 3, 3, 2, 1, 4, 5], "at_the_highest_saddle": "Nearest to the guest are 2 O at 2.14 to 2.23 Å and 3 O at 2.43 to 2.55 Å.", "in_HSE06": "Its value is from another path than this one, which comes close in r²SCAN."}, "r2SCAN_as_relaxed_by_sites_in_the_supercell_eV": {"80": 5.19, "250": 4.92}, "structures": {"about": "The cells are the host's r²SCAN ones. The atoms are those within 4.5 Å of the guest, in Å from it, as r²SCAN relaxed them. The saddle needn't lie beside the lowest form.", "space_group": "R3c (161)", "conventional_cell_ang": [[5.137, 0.0, 0.0], [-2.568, 4.449, 0.0], [0.0, 0.0, 13.802]], "supercell_ang": [[0.0, 0.0, -13.802], [0.0, 14.829, 4.601], [12.842, 7.414, -4.601]], "lowest_form": ["La 0.00 0.00 0.00", "O 1.14 1.95 0.11", "O -2.26 -0.06 0.15", "O 1.18 -1.92 0.14", "O -0.94 -1.22 -2.11", "O -0.57 1.46 -2.13", "O 1.61 -0.14 -2.10", "O -0.96 1.25 2.26", "O -0.59 -1.47 2.27", "O 1.59 0.20 2.29", "O -1.52 2.70 0.08", "O 3.13 0.03 0.08", "O -1.57 -2.71 0.08", "Li 2.62 1.51 -1.23", "Ta -2.70 1.59 1.14", "Ta -2.68 -1.53 -1.27", "Ta 0.03 3.09 -1.27", "Ta -0.02 -3.15 1.13", "Ta 2.68 -1.57 -1.26", "Ta 2.73 1.53 1.31", "Ta -0.03 -0.01 3.44", "Li -2.61 -1.45 1.77", "Li 0.04 2.99 1.76", "Li 2.56 -1.57 1.77", "Ta 0.01 0.01 -3.53", "Li -2.54 1.49 -2.83", "Li -0.01 -2.96 -2.83", "O 1.71 3.09 -2.22", "O -3.58 -0.17 -2.23", "O 1.94 -3.01 -2.23", "O -3.50 0.26 2.47", "O 1.95 2.92 2.49", "O 1.54 -3.17 2.46", "Li 2.60 1.51 -3.30"], "highest_saddle": ["La 0.00 0.00 0.00", "O -2.00 -0.49 -0.59", "O 2.07 0.81 0.04", "O -0.71 2.32 0.01", "O 0.97 -0.65 2.19", "O 0.69 -0.53 -2.40", "O 1.99 -1.88 -0.07", "Li -0.08 1.01 2.83", "Li 2.64 -0.45 -1.39", "O -2.02 0.87 2.14", "Ta 2.88 -0.52 1.14", "O -1.65 -1.72 2.06", "O -1.71 1.18 -2.45", "Ta -3.01 -0.70 0.95", "Ta -0.06 1.01 -3.31", "Li -2.56 2.24 -0.62", "O 0.94 2.31 -2.42", "O 0.91 2.59 2.26", "Li 2.52 2.46 -0.69", "Li -2.63 -0.56 -2.39", "O -1.66 -2.27 -2.46", "Ta -0.05 -2.04 3.17", "O -1.17 -3.69 -0.01", "Ta -0.08 3.80 0.87", "O -3.96 0.84 0.14", "O 0.88 -3.31 -2.42", "O 0.57 -3.54 2.22", "O 3.36 0.88 2.41", "O -3.58 -2.30 0.10", "Ta -0.06 -2.17 -3.66", "O 3.45 1.07 -2.37", "Li 2.52 -0.63 -3.45", "O 4.35 -0.44 -0.05", "O 1.59 4.11 -0.06", "Ta 2.49 -3.44 -1.33", "O -0.72 -0.52 4.41"]}, "warnings_in_any_run_including_those_set_aside": {"cutoff_below_recommended": "The cutoff of 420 eV is below the recommended 500 eV.", "changed_orbitals": "An atom's p, d or f electrons moved to other orbitals or atoms between two SCF runs.", "neb_end_point": "The last end point has a residual force of 0.18 eV/Å, so the barrier from this end point is underestimated.", "neb_electronic_states": "The barrier may be based on energies from two different electronic states.", "lost_moment": "An atom or the cell lost its initial magnetic moment."}, "run_times": ["a first look at one charge, with several r²SCAN relaxations side by side, in our DFT code (81 atoms): 188 s on 16 vCPUs (AMD EPYC).", "a stretch of the search, which is many r²SCAN relaxations and elastic bands, in our DFT code, 6 runs (81 to 251 atoms): 3,159 to 6,737 s each on 16 vCPUs (AMD EPYC).", "r²SCAN single point, in our DFT code, 2 runs (81 atoms): 14 to 16 s each on 16 vCPUs (AMD EPYC).", "r²SCAN single point, at the higher cutoff and on the finer mesh, in our DFT code, 5 runs (251 atoms): 54 to 87 s each on 16 vCPUs (AMD EPYC, Intel Xeon).", "relaxations in r²SCAN and then in HSE06, in our DFT code, 2 runs (81 atoms): 58 to 65 s each on 16 vCPUs (AMD EPYC).", "elastic bands in r²SCAN and then in HSE06, with their ends' relaxations, in our DFT code, 3 runs (81 atoms): 353 to 735 s each on 16 vCPUs (AMD EPYC).", "HSE06 single point, in our DFT code (81 atoms): 32 s on 16 vCPUs (AMD EPYC).", "r²SCAN single points that test a closed shell against spin-polarised states, in our DFT code, 3 runs (81 to 251 atoms): 36 to 137 s each on 16 vCPUs (AMD EPYC)."]}